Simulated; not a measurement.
{"formula": "CoSb2O4", "space_group": "P4_2/m", "property": "band gap", "method": {"name": "HSE06, without phonons or spin–orbit coupling, but for the values that name the coupling", "program": "dft", "known_error": "In our tests on 44 magnetic insulators of 3d metals, HSE06 missed the measured gap, mostly an edge of absorption, by 0.7 eV on average, and was usually too wide."}, "notes": ["HSE06's band edges were sought on its k-mesh, at points where the ground state's bands lie at or near their edges, and where its own levels pointed to a narrower gap. So a place that symmetry doesn't fix is usually taken from those bands, and is only rough.", "Excitations within a partly filled d shell can absorb light far below this gap.", "That is with the moments along c, and is only an estimate, since a magnet's band edges may be other states in the two methods.", "Coordinates of k are in the reciprocal axes of the conventional cell.", "The remaining notes are on the crystal's structure and ground state.", "r²SCAN+U can choose the wrong magnetic order, or give one to a crystal that really has none.", "With a U, an order of the d orbitals can distort a crystal far more than it really does."], "structure": {"cell": {"a": 8.542, "c": 5.962}, "sites": [["Co", "4i", 0, 0.5, 0.246], ["Sb", "4j", 0.165, 0.1722, 0], ["Sb", "4j", 0.3348, 0.6784, 0], ["O", "4j", 0.1384, 0.3985, 0], ["O", "4j", 0.3616, 0.904, 0], ["O", "8k", 0.1771, 0.6799, 0.2483]], "relaxed_in": "r²SCAN+U (U = 2.3 eV on Co)", "starting_structure": "a calculated one from the Materials Project"}, "values": {"band_gap_eV": 3.01, "gap_type": "indirect", "valence_top_at": "near k = (0.08, 0.42, 0.5)", "conduction_bottom_at": "Γ", "least_direct_gap_eV": 3.08, "least_direct_gap_at": "Γ", "band_gap_with_spin_orbit_eV": 3.0, "sizes_of_the_largest_moments_within_atomic_spheres_μB": {"Co": 2.62}}, "measured": ["Measured on Co(SbO2)2 (P42/mbc): ordered moment 3.73 μB (for Co, neutron powder diffraction)."], "ground_state": {"method": "r²SCAN+U", "program": "dft", "energy_above_hull_meV_per_atom": 0, "band_gap_eV": 2.41, "band_gap_with_spin_orbit_eV": 2.41, "magnetic_order": "antiferromagnetic"}, "notes_on_the_results": {"notes": ["The gap with spin–orbit coupling is HSE06's, less the 0.01 eV that the coupling takes from the gap in r²SCAN+U on this structure.", "The remaining notes are on the crystal's structure and ground state.", "The crystal's structure is within 0.1 Å of space group P4_2/mbc.", "The crystal's relaxation began in space group P4_2/mbc with 28 atoms in the primitive cell, and didn't keep that symmetry."]}, "run_times": {"this_property": ["HSE06 single point with band energies (28 atoms, 16 k-points, bands at 2 k-points, spin-polarised): 1.8 min on 16 vCPUs (AMD EPYC)."]}}